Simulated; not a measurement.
{"formula": "Ta4Rh5Ir", "space_group": "P-1", "property": "relaxed structure and formation energy", "method": {"name": "r²SCAN", "program": "dft", "known_error": "On alloys and other crystals with few anions or none in our tests, it missed measured formation enthalpies by 0.05 eV per atom and volumes by 1.5% on average. Its competing phases and elements may have used any of our builds. Put on one zero, their energies agreed within 0.13 meV per atom in nine of ten, but about one magnetic run in fifty ended in another state."}, "notes": ["A learned potential took the relaxation's first steps, and DFT finished it. No distortion of lower symmetry was looked for, except any that an order of spins or orbitals brings, so the crystal may be unstable against one.", "The values with spin–orbit coupling rest on a further run, with no atom moved. All the others leave it out.", "The hull is built from a list of measured and predicted phases of these elements, in the same method. Most of those were relaxed by a learned potential and then loosely by DFT, which in a few left the potential's cell as it was.", "In our tests the cohesive energies of 22 transition metals missed by 0.4 eV per atom on average, and a compound carries its elements' errors in proportion.", "The states at the Fermi level are averaged over about 0.1 eV.", "A label such as Ta1 counts that element's sites, in the structure's order.", "The formation energy is relative to bcc Ta, fcc Rh and fcc Ir.", "Our list of phases has no other structure of this formula, so none was compared."], "structure": {"cell": {"a": 4.761, "b": 5.534, "c": 6.351, "alpha": 76.18, "beta": 74.03, "gamma": 75.53}, "sites": [["Ta", "2i", 0.1959, 0.8144, 0.6245], ["Ta", "2i", 0.3713, 0.6231, 0.1929], ["Rh", "1a", 0, 0, 0], ["Rh", "2i", 0.2166, 0.3115, 0.5948], ["Rh", "2i", 0.3915, 0.0991, 0.2077], ["Ir", "1c", 0, 0.5, 0]], "relaxed_in": "r²SCAN", "before_relaxation": {"source": "a calculated one from the Alexandria database", "space_group": "P-1", "cell": {"a": 4.801, "b": 5.576, "c": 6.387, "alpha": 76.29, "beta": 74.15, "gamma": 75.35}, "sites": [["Ta", "2i", 0.1955, 0.8133, 0.6223], ["Ta", "2i", 0.3736, 0.6203, 0.1932], ["Rh", "1a", 0, 0, 0], ["Rh", "2i", 0.2146, 0.3102, 0.596], ["Rh", "2i", 0.3924, 0.0997, 0.2071], ["Ir", "1c", 0, 0.5, 0]]}}, "values": {"formation_energy_eV_per_atom": -0.58, "energy_above_hull_meV_per_atom": 46, "cohesive_energy_eV_per_atom": 7.2, "band_gap_eV": 0.0, "states_at_fermi_level_per_eV_per_atom": 0.7, "unenhanced_sommerfeld_coefficient_mJ_per_K2_per_mol_of_atoms": 1.65, "density_g_per_cm3": 15.51, "volume_Å3_per_atom": 15.31, "magnetic_order": "none", "formation_energy_with_spin_orbit_eV_per_atom": -0.585, "band_gap_with_spin_orbit_eV": 0.0, "states_at_fermi_level_with_spin_orbit_per_eV_per_atom": 0.71, "dimensions_of_bonding": 3, "is_polar": false, "nearest_neighbours_Å": {"Ta–Rh": 2.66, "Ta–Ir": 2.68}, "neighbours": {"Ta1": "8 Rh at 2.66 to 2.99 Å, 1 Ir at 2.68 Å and 3 Ta (1 at 2.89, 1 at 2.99 and 1 at 3.00 Å) [cuboctahedron]", "Ta2": "7 Rh at 2.67 to 2.86 Å, 2 Ir at 2.70 and 2.88 Å and 3 Ta (1 at 2.91, 1 at 2.99 and 1 at 3.00 Å) [cuboctahedron]", "Rh1": "4 Ta (2 at 2.66 and 2 at 2.67 Å), 2 Ir at 2.77 Å and 6 Rh (2 at 2.78, 2 at 2.81 and 2 at 2.82 Å) [cuboctahedron]", "Rh2": "7 Ta at 2.73 to 2.99 Å, 4 Rh at 2.81 to 2.84 Å and 1 Ir at 2.84 Å [cuboctahedron]", "Rh3": "6 Ta at 2.66 to 2.86 Å, 5 Rh at 2.78 to 2.92 Å and 1 Ir at 2.83 Å [cuboctahedron]", "Ir": "6 Ta (2 at 2.68, 2 at 2.70 and 2 at 2.88 Å) and 6 Rh (2 at 2.77, 2 at 2.83 and 2 at 2.84 Å) [cuboctahedron]"}, "lowest_mixture_of_other_formulas": [{"formula": "TaRh2", "space_group": "I4_1/amd", "share_of_atoms": 0.75, "formation_energy_eV_per_atom": -0.633, "structure_is_from": "our own calculations"}, {"formula": "TaIr", "space_group": "Cmcm", "share_of_atoms": 0.15, "formation_energy_eV_per_atom": -0.652, "structure_is_by_analogy": true}, {"formula": "Ta3Ir", "space_group": "Pm-3n", "share_of_atoms": 0.1, "formation_energy_eV_per_atom": -0.542, "structure_is_by_analogy": true}], "energy_above_that_mixture_meV_per_atom": 46}, "notes_on_the_results": {"notes": ["The TaIr in the mixture lies 11 meV per atom below a measured form, which is in space group Pmma (COD 1523600).", "No lower state came from starting with parallel or opposed spins."]}, "run_times": {"relaxation_and_ground_state": ["The learned potential PET-MAD, first guess at the structure, which DFT may not use (10 atoms): 11 s on 4 vCPUs (AMD EPYC).", "r²SCAN single point (10 atoms, 60 k-points, spin-polarised): 13 s on 4 vCPUs (AMD EPYC).", "r²SCAN single point, 11 runs: from 4 s (10 atoms, 240 k-points, light settings) to 35 s (20 atoms, 120 k-points, spin-polarised, light settings) on 16 vCPUs, summing to 3.1 min.", "r²SCAN relaxation, 2 runs (10 atoms): 13 s (240 k-points, 7 steps) and 18 s (616 k-points, 5 steps) on 16 vCPUs (AMD EPYC).", "r²SCAN single point with band energies (10 atoms, 288 k-points, bands at 742 k-points): 15 s on 16 vCPUs (AMD EPYC).", "r²SCAN single point with density of states (10 atoms, 120 k-points, 960-point k-mesh for the density of states): 13 s on 16 vCPUs (Intel Xeon).", "r²SCAN+SOC single point with density of states (10 atoms, 120 k-points, 960-point k-mesh for the density of states): 82 s on 16 vCPUs (Intel Xeon).", "Together these used 90 vCPU-minutes."]}}